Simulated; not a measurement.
{"material": "amorphous SiO₂/largely crystalline HfO₂ with an oxide layer of 75% Y and 25% Sr", "family": "dipole layers between amorphous silica and largely crystalline hafnia", "design": {"dopant": "Sr", "codopant": "Y", "share": 75}, "added_cations_1e14_per_cm2": {"Sr": 1.81, "Y": 5.44}, "method": "Learned potentials made this structure. NEP89 quenched the two films, and PET-MAD relaxed them, and then, with every mass set to 25 u, melted the middle of the stack at 5000 K, held it at 3200 K for 4.5 ps, cooled it to 1400 K in 9 ps and then to 100 K, and relaxed it. r²SCAN at 500 eV (PAW, Γ point, dipole correction) then relaxed it for up to 12 steps, towards 0.12 eV/Å. Atoms tagged 0 stayed where the potentials put them, and those tagged 2 moved as one body. The undoped stacks' and crystalline oxides' values were calculated beforehand in the DFT code, with the same PAW files. A threshold shift is the vacuum step of a blank, which is the same stack with a layer of HfO₂, less this stack's.", "check_against_measurements": "This method missed its check: for six elements, differences between mean shifts were 0.32 V off, where 0.25 was allowed and predicting no change gives 0.44. That supports a large change's direction, and not its size. The other quantities are unchecked. Measured with Sr alone, in other stacks: the most negative of five caps of unknown dose (Kirsch et al., Applied Physics Letters, 2008), whose shifts were 0.25 to 0.6 V in size (Sivasubramani et al., VLSI Symposium 2007). Measured with Y alone, in other stacks: −0.14 V for 0.1 nm of its oxide, and −0.22 V for 0.7 nm (Zheng et al., IEEE Transactions on Electron Devices, 2022).", "limits": "There is no silicon channel, gate metal or fixed charge, and the layer was put at the interface by hand. The potentials have no explicit long-range electrostatics. PET-MAD's energies favour large dipoles more than r²SCAN's do, so it probably exaggerates differences between layers. The slab's free faces can set its gap. The melt's height is fixed by an assumed volume for each oxide, which the added thickness mostly repeats.", "note": "This is one small glass. Its step scatters from glass to glass by 0.6 to 1.2 V, depending on the layer, so only the mean of many is a prediction. A state's shares are as the DFT code divides it among the atoms, and another division would give other shares.", "zero_of_the_shifts": "The blank only adds HfO₂ to HfO₂, which should shift nothing, yet its vacuum step lies 0.26 ± 0.05 V from that of the stack with no layer, for an unknown cause. So the zero of these shifts is unsure by about that much, and those from the blank were mostly more negative than the measured ones.", "threshold_shift_of_all_cells_V": {"mean": -0.587, "standard_error": 0.08, "cells": 128, "mean_from_the_stack_with_no_layer": -0.322}, "r2SCAN": {"vacuum_step_hafnia_less_silica_eV": 0.63, "slab_gap_eV": 4.179, "highest_filled_state_shares": {"Si": 0.0, "O": 0.93, "Hf": 0.02, "Y": 0.04, "Sr": 0.0}, "lowest_empty_state_shares": {"Si": 0.07, "O": 0.57, "Hf": 0.3, "Y": 0.04, "Sr": 0.02}, "threshold_shift_V": -1.026, "largest_force_left_eV_per_angstrom": 0.111, "dopants": {"Sr": {"effective_coordination_number": 5.52, "oxygen_bond_angstrom": 2.528, "share_of_its_oxygens_on_Si": 0.64, "share_of_its_oxygens_on_Hf": 0.36}, "Y": {"effective_coordination_number": 4.95, "oxygen_bond_angstrom": 2.256, "share_of_its_oxygens_on_Si": 0.57, "share_of_its_oxygens_on_Hf": 0.5}}, "Si_O_Si_bridges": 39, "oxygens_on_one_Si": 18, "O_O_bonds": 0}, "structure_from_the_learned_potentials": {"cell_angstrom": [10.5, 10.5, 30.0], "elements": "Si O O Si Si Si Si O O Si Si O Si O O O O O O Si O O Si O O O O Si O Si O Si O O O O O O Si O O O Si O Si O Si Si O Si O Si Si O O Si O O O O O O O Si O Si O O O O O O O O O O Hf O O O O O O Hf Hf O Hf Hf Hf Hf O Hf O O Hf Hf Hf O O O O O O Hf Hf O O O O O O O Hf O O Hf O O O O O Hf O Hf O O O O O O O Hf O Hf O Hf Hf O O O Hf O Hf Hf O O Y O Y Y Sr O Y O O O O O Sr O Y O Y", "tags": "1110011111001010100011011001101010001010101110000111001010011011011101011112112112111111121112112111212211211121221112212111221212211211211122111111111111111111111", "positions_angstrom": [[3.583, 2.903, 14.767], [5.021, 4.632, 10.467], [1.939, 8.858, 14.931], [3.596, 3.694, 6.53], [5.059, 10.08, 8.349], [7.485, 3.039, 12.331], [10.28, 3.571, 12.316], [10.109, 9.998, 12.134], [1.701, 7.349, 12.845], [1.012, 7.663, 14.3], [6.963, 6.134, 8.117], [6.933, 4.547, 8.407], [10.264, 9.138, 10.701], [4.485, 0.013, 5.139], [0.132, 2.104, 11.728], [4.47, 0.942, 7.653], [2.056, 0.621, 12.265], [0.477, 1.61, 7.796], [4.698, 9.013, 7.202], [1.615, 8.083, 6.988], [6.929, 6.258, 11.683], [0.044, 6.001, 9.158], [4.222, 6.594, 6.482], [10.146, 4.51, 11.041], [7.715, 3.424, 10.752], [10.227, 4.294, 7.139], [6.672, 10.283, 8.516], [3.638, 8.779, 14.991], [4.375, 5.93, 12.6], [5.058, 1.201, 6.136], [10.468, 1.027, 14.176], [3.952, 9.093, 5.738], [9.859, 10.286, 9.576], [4.401, 7.62, 5.202], [2.312, 8.982, 5.779], [0.42, 6.954, 6.916], [9.943, 7.95, 14.492], [8.428, 6.353, 7.414], [4.378, 3.378, 9.628], [5.656, 6.439, 7.225], [1.293, 8.746, 10.562], [4.059, 3.789, 8.077], [3.333, 1.687, 11.957], [3.466, 2.827, 13.083], [7.143, 3.217, 9.279], [4.502, 2.638, 5.685], [7.608, 0.792, 7.617], [0.862, 3.185, 7.614], [8.03, 2.126, 8.488], [7.522, 7.568, 10.862], [3.336, 2.491, 10.515], [0.867, 4.943, 10.073], [9.959, 5.845, 7.655], [2.048, 3.235, 6.513], [9.137, 7.921, 10.781], [10.395, 0.1, 8.05], [6.97, 7.184, 9.362], [1.39, 3.783, 9.04], [3.802, 5.15, 5.881], [2.28, 2.24, 15.369], [4.543, 9.699, 9.802], [8.996, 0.065, 7.188], [8.855, 3.456, 13.066], [5.633, 5.267, 11.872], [0.916, 9.347, 7.789], [0.435, 0.82, 12.66], [5.728, 2.394, 9.542], [9.988, 6.717, 17.845], [6.688, 1.162, 6.301], [2.088, 5.298, 11.057], [2.917, 7.122, 7.397], [6.928, 8.892, 11.571], [2.526, 9.751, 18.447], [4.127, 2.078, 17.986], [4.094, 5.076, 20.118], [6.797, 0.272, 24.861], [0.505, 5.018, 18.616], [0.845, 4.109, 13.405], [8.727, 6.049, 23.221], [9.112, 7.574, 21.095], [7.473, 8.513, 18.63], [9.991, 4.008, 22.48], [3.949, 7.373, 15.806], [8.118, 3.956, 19.265], [9.458, 8.199, 19.046], [4.554, 4.871, 17.257], [5.023, 3.691, 18.886], [5.443, 6.642, 20.232], [0.274, 2.375, 21.454], [5.325, 5.849, 23.73], [7.56, 0.877, 18.365], [5.622, 2.407, 21.992], [6.602, 5.356, 19.176], [3.638, 9.44, 23.689], [6.846, 10.02, 19.935], [10.325, 5.924, 21.912], [7.664, 7.627, 22.515], [0.795, 8.269, 20.238], [7.251, 1.464, 12.511], [5.307, 10.417, 18.635], [6.709, 4.85, 24.704], [9.415, 4.088, 17.783], [0.429, 7.55, 22.985], [5.557, 9.891, 23.67], [2.672, 8.047, 19.44], [6.417, 8.355, 21.008], [7.471, 2.715, 22.771], [6.318, 6.035, 22.005], [3.551, 7.54, 21.243], [3.9, 10.28, 20.973], [2.049, 2.512, 22.606], [6.508, 2.901, 20.172], [2.801, 0.584, 22.433], [6.123, 7.919, 23.841], [4.601, 7.674, 18.734], [9.48, 0.874, 18.575], [4.022, 2.503, 20.587], [6.442, 0.304, 22.053], [4.683, 4.136, 22.707], [1.538, 1.002, 20.503], [3.571, 6.58, 24.233], [2.918, 4.121, 21.555], [9.482, 5.237, 20.112], [3.36, 0.775, 19.384], [8.606, 9.306, 23.132], [9.95, 0.84, 22.576], [6.624, 3.148, 17.513], [8.962, 2.436, 24.81], [2.109, 6.457, 18.333], [1.898, 5.675, 22.198], [4.518, 1.326, 23.257], [2.924, 5.722, 16.542], [1.411, 4.379, 16.938], [8.239, 0.964, 23.691], [8.974, 10.047, 20.266], [10.247, 9.301, 21.908], [8.363, 4.091, 23.906], [6.816, 10.252, 15.986], [9.375, 2.398, 19.988], [8.507, 4.451, 15.388], [2.521, 7.708, 22.988], [1.516, 9.639, 22.737], [5.872, 1.172, 16.997], [2.453, 5.457, 13.049], [4.114, 8.774, 13.482], [10.154, 9.608, 17.876], [3.152, 9.05, 11.602], [4.475, 0.583, 11.982], [6.324, 4.509, 15.743], [9.024, 6.41, 15.91], [1.576, 0.192, 16.376], [5.063, 2.468, 15.337], [6.286, 0.29, 10.936], [6.263, 4.038, 12.824], [1.427, 6.25, 15.022], [10.328, 1.67, 17.029], [1.344, 3.888, 20.187], [6.93, 6.702, 16.048], [8.313, 10.033, 14.067], [4.157, 9.916, 16.006], [5.83, 8.384, 16.998], [3.484, 4.573, 14.806], [0.008, 3.202, 15.603]]}, "structure_after_r2SCAN": {"cell_angstrom": [10.5, 10.5, 30.0], "elements": "Si O O Si Si Si Si O O Si Si O Si O O O O O O Si O O Si O O O O Si O Si O Si O O O O O O Si O O O Si O Si O Si Si O Si O Si Si O O Si O O O O O O O Si O Si O O O O O O O O O O Hf O O O O O O Hf Hf O Hf Hf Hf Hf O Hf O O Hf Hf Hf O O O O O O Hf Hf O O O O O O O Hf O O Hf O O O O O Hf O Hf O O O O O O O Hf O Hf O Hf Hf O O O Hf O Hf Hf O O Y O Y Y Sr O Y O O O O O Sr O Y O Y", "tags": "1110011111001010100011011001101010001010101110000111001010011011011101011112112112111111121112112111212211211121221112212111221212211211211122111111111111111111111", "positions_angstrom": [[3.557, 3.079, 14.789], [5.028, 4.702, 10.428], [1.913, 9.025, 14.792], [3.596, 3.694, 6.53], [5.059, 10.08, 8.349], [7.472, 3.111, 12.336], [10.258, 3.643, 12.34], [10.104, 10.067, 12.115], [1.66, 7.439, 12.777], [0.979, 7.808, 14.224], [6.963, 6.134, 8.117], [6.933, 4.547, 8.407], [10.251, 9.184, 10.705], [4.485, 0.013, 5.139], [0.099, 2.176, 11.746], [4.47, 0.942, 7.653], [2.043, 0.712, 12.271], [0.477, 1.61, 7.796], [4.698, 9.013, 7.202], [1.615, 8.083, 6.988], [6.921, 6.317, 11.671], [0.049, 6.006, 9.149], [4.222, 6.594, 6.482], [10.134, 4.555, 11.042], [7.736, 3.437, 10.745], [10.227, 4.294, 7.139], [6.672, 10.283, 8.516], [3.604, 8.931, 14.904], [4.353, 6.005, 12.553], [5.058, 1.201, 6.136], [10.457, 1.087, 14.174], [3.952, 9.093, 5.738], [9.838, 10.314, 9.564], [4.401, 7.62, 5.202], [2.312, 8.982, 5.779], [0.42, 6.954, 6.916], [9.918, 8.136, 14.414], [8.428, 6.353, 7.414], [4.378, 3.423, 9.639], [5.656, 6.439, 7.225], [1.278, 8.811, 10.522], [4.059, 3.789, 8.077], [3.32, 1.776, 11.984], [3.457, 2.918, 13.105], [7.146, 3.224, 9.283], [4.502, 2.638, 5.685], [7.608, 0.792, 7.617], [0.862, 3.185, 7.614], [8.03, 2.126, 8.488], [7.519, 7.614, 10.838], [3.322, 2.572, 10.535], [0.865, 4.952, 10.072], [9.959, 5.845, 7.655], [2.048, 3.235, 6.513], [9.136, 7.96, 10.773], [10.395, 0.1, 8.05], [6.971, 7.197, 9.343], [1.39, 3.783, 9.04], [3.802, 5.15, 5.881], [2.253, 2.431, 15.401], [4.534, 9.728, 9.798], [8.996, 0.065, 7.188], [8.829, 3.54, 13.087], [5.615, 5.338, 11.845], [0.916, 9.347, 7.789], [0.423, 0.885, 12.663], [5.722, 2.423, 9.559], [9.93, 6.971, 17.794], [6.688, 1.162, 6.301], [2.086, 5.329, 11.04], [2.917, 7.122, 7.397], [6.913, 8.946, 11.501], [2.482, 10.041, 18.393], [4.141, 2.37, 17.969], [4.053, 5.367, 20.103], [6.741, 0.555, 24.826], [0.472, 5.295, 18.602], [0.821, 4.218, 13.408], [8.671, 6.331, 23.186], [9.052, 7.84, 21.062], [7.414, 8.795, 18.599], [9.935, 4.291, 22.445], [3.903, 7.554, 15.756], [8.07, 4.205, 19.189], [9.39, 8.431, 19.014], [4.526, 5.145, 17.246], [4.988, 3.99, 18.897], [5.398, 6.939, 20.194], [0.209, 2.667, 21.44], [5.269, 6.131, 23.696], [7.579, 1.189, 18.346], [5.566, 2.697, 21.969], [6.563, 5.634, 19.162], [3.581, 9.723, 23.654], [6.811, 10.307, 19.911], [10.266, 6.207, 21.882], [7.608, 7.909, 22.48], [0.735, 8.534, 20.191], [7.232, 1.54, 12.532], [5.294, 10.704, 18.588], [6.653, 5.133, 24.67], [9.422, 4.329, 17.728], [0.373, 7.832, 22.95], [5.501, 10.174, 23.636], [2.623, 8.344, 19.4], [6.369, 8.651, 20.97], [7.415, 2.998, 22.736], [6.245, 6.329, 21.963], [3.495, 7.833, 21.203], [3.816, 10.565, 20.909], [1.993, 2.794, 22.571], [6.474, 3.178, 20.149], [2.745, 0.866, 22.398], [6.067, 8.202, 23.806], [4.538, 7.958, 18.691], [9.495, 1.115, 18.59], [3.971, 2.79, 20.557], [6.386, 0.587, 22.019], [4.627, 4.418, 22.673], [1.465, 1.314, 20.42], [3.514, 6.863, 24.198], [2.865, 4.41, 21.538], [9.428, 5.519, 20.052], [3.292, 1.08, 19.333], [8.55, 9.589, 23.097], [9.894, 1.123, 22.541], [6.634, 3.476, 17.509], [8.906, 2.718, 24.775], [2.058, 6.735, 18.295], [1.842, 5.957, 22.163], [4.461, 1.609, 23.222], [2.886, 5.95, 16.542], [1.414, 4.597, 16.962], [8.183, 1.247, 23.656], [8.937, 10.305, 20.234], [10.193, 9.578, 21.887], [8.307, 4.374, 23.871], [6.777, 10.55, 15.989], [9.33, 2.68, 19.957], [8.44, 4.725, 15.346], [2.464, 7.99, 22.954], [1.46, 9.921, 22.702], [5.902, 1.489, 17.026], [2.421, 5.56, 13.04], [4.12, 8.854, 13.409], [10.076, 9.834, 17.827], [3.14, 9.121, 11.558], [4.462, 0.675, 11.962], [6.272, 4.81, 15.736], [8.964, 6.673, 15.862], [1.494, 0.339, 16.285], [5.053, 2.721, 15.358], [6.275, 0.354, 10.959], [6.236, 4.103, 12.78], [1.373, 6.419, 14.994], [10.346, 1.892, 17.035], [1.291, 4.187, 20.172], [6.881, 7.008, 15.987], [8.302, 10.223, 14.14], [4.095, 10.087, 15.896], [5.765, 8.689, 16.967], [3.431, 4.746, 14.793], [-0.003, 3.472, 15.684]]}, "run_times": ["melt and quench of 2 cells with the learned potential PET-MAD, 64 runs (163 atoms): 2,223 to 6,086 s each on 4 vCPUs (AMD EPYC, Intel Xeon).", "r²SCAN relaxation, 128 runs (163 atoms): 107 to 1,267 s each on 16 vCPUs (AMD EPYC, Intel Xeon).", "HSE06 single point, 4 runs (163 atoms): 440 to 743 s each on 16 vCPUs (AMD EPYC)."]}